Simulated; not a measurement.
{"material": "amorphous SiO₂/largely crystalline HfO₂ with an oxide layer of 75% Sc and 25% Be", "family": "dipole layers between amorphous silica and largely crystalline hafnia", "design": {"dopant": "Be", "codopant": "Sc", "share": 75}, "added_cations_1e14_per_cm2": {"Be": 1.81, "Sc": 5.44}, "method": "Learned potentials made this structure. NEP89 quenched the two films, and PET-MAD relaxed them, and then, with every mass set to 25 u, melted the middle of the stack at 5000 K, held it at 3200 K for 4.5 ps, cooled it to 1400 K in 9 ps and then to 100 K, and relaxed it. r²SCAN at 500 eV (PAW, Γ point, dipole correction) then relaxed it for up to 12 steps, towards 0.12 eV/Å. Atoms tagged 0 stayed where the potentials put them, and those tagged 2 moved as one body. The undoped stacks' and crystalline oxides' values were calculated beforehand in the DFT code, with the same PAW files. A threshold shift is the vacuum step of a blank, which is the same stack with a layer of HfO₂, less this stack's.", "check_against_measurements": "This method missed its check: for six elements, differences between mean shifts were 0.32 V off, where 0.25 was allowed and predicting no change gives 0.44. That supports a large change's direction, and not its size. The other quantities are unchecked. No measured shift was compared for Be. Measured with Sc alone, in other stacks: −0.05 V for a whole film of its oxide, with fixed charge taken out (Adachi et al., ECS Transactions 11(4), 157, 2007).", "limits": "There is no silicon channel, gate metal or fixed charge, and the layer was put at the interface by hand. The potentials have no explicit long-range electrostatics. PET-MAD's energies favour large dipoles more than r²SCAN's do, so it probably exaggerates differences between layers. The slab's free faces can set its gap. The melt's height is fixed by an assumed volume for each oxide, which the added thickness mostly repeats.", "note": "This is one small glass. Its step scatters from glass to glass by 0.6 to 1.2 V, depending on the layer, so only the mean of many is a prediction. A state's shares are as the DFT code divides it among the atoms, and another division would give other shares.", "zero_of_the_shifts": "The blank only adds HfO₂ to HfO₂, which should shift nothing, yet its vacuum step lies 0.26 ± 0.05 V from that of the stack with no layer, for an unknown cause. So the zero of these shifts is unsure by about that much, and those from the blank were mostly more negative than the measured ones. This layer's mean shift is negative from the blank and positive from the stack with no layer, so the calculation doesn't show which way it moves a threshold.", "threshold_shift_of_all_cells_V": {"mean": -0.103, "standard_error": 0.061, "cells": 128, "mean_from_the_stack_with_no_layer": 0.162}, "r2SCAN": {"vacuum_step_hafnia_less_silica_eV": -0.195, "slab_gap_eV": 4.053, "highest_filled_state_shares": {"O": 0.95, "Si": 0.0, "Hf": 0.04, "Sc": 0.01, "Be": 0.0}, "lowest_empty_state_shares": {"O": 0.59, "Si": 0.32, "Hf": 0.02, "Sc": 0.07, "Be": 0.0}, "threshold_shift_V": -0.771, "largest_force_left_eV_per_angstrom": 0.079, "dopants": {"Be": {"effective_coordination_number": 3.22, "oxygen_bond_angstrom": 1.599, "share_of_its_oxygens_on_Si": 0.43, "share_of_its_oxygens_on_Hf": 0.57}, "Sc": {"effective_coordination_number": 4.54, "oxygen_bond_angstrom": 2.067, "share_of_its_oxygens_on_Si": 0.44, "share_of_its_oxygens_on_Hf": 0.68}}, "Si_O_Si_bridges": 42, "oxygens_on_one_Si": 12, "O_O_bonds": 0}, "HSE06_on_that_structure": {"vacuum_step_hafnia_less_silica_eV": -0.214, "slab_gap_eV": 4.973}, "structure_from_the_learned_potentials": {"cell_angstrom": [10.5, 10.5, 28.0], "elements": "O Si Si Si O O O Si O O O O O O O Si O O Si Si O O Si O O Si O O Si O Si O Si O Si O O O Si O O O O O Si Si O O O Si O O O O Si O O Si O O O O O Si O Si O Si Si Si O O O O Hf O O O Hf Hf O Hf O Hf Hf O O Hf O O O O Hf O O O O Hf Hf O O O Hf O O Hf O O O O Hf O Hf Hf O O Hf Hf Hf O O O O O O O O O Hf O O Hf Hf Hf Hf O O O O Hf O O O O Sc O O O Be O O Sc O Sc O Sc Sc Be O Sc O O O", "tags": "0001010110010101001110110111000101111000000100001001010101111010110001011212121111122222121211121222222211212221121212112122121111212212112221111111111111111111111", "positions_angstrom": [[7.743, 0.365, 5.502], [9.655, 6.299, 8.121], [7.18, 1.645, 6.378], [8.808, 5.63, 11.116], [1.966, 5.513, 5.704], [3.036, 4.04, 9.682], [10.245, 7.582, 7.336], [2.061, 9.168, 10.276], [1.404, 0.108, 10.855], [6.762, 8.245, 5.308], [7.498, 1.3, 7.956], [0.97, 8.002, 10.585], [8.402, 5.485, 7.471], [7.513, 9.928, 12.725], [0.429, 5.288, 8.043], [10.274, 8.94, 15.575], [3.124, 0.401, 6.729], [3.268, 7.054, 7.467], [10.256, 8.186, 11.679], [2.524, 3.672, 11.175], [7.137, 5.528, 11.212], [9.973, 4.476, 5.751], [5.908, 6.606, 10.927], [4.7, 6.562, 11.992], [5.882, 6.712, 7.295], [2.048, 5.728, 13.314], [6.677, 8.019, 11.179], [7.085, 10.332, 10.082], [1.796, 0.036, 7.599], [5.55, 1.588, 6.178], [4.544, 6.226, 8.053], [2.514, 7.289, 13.116], [3.195, 3.532, 8.145], [9.217, 6.276, 9.685], [9.303, 2.469, 11.964], [0.24, 9.078, 12.905], [9.204, 4.121, 11.626], [1.057, 1.199, 8.493], [6.973, 10.341, 8.504], [4.412, 6.795, 5.169], [4.245, 4.676, 7.671], [9.366, 8.758, 5.317], [4.045, 2.17, 8.254], [3.463, 2.952, 12.263], [7.913, 9.271, 5.897], [8.308, 4.665, 6.073], [7.144, 5.593, 5.27], [2.264, 9.379, 8.644], [9.596, 1.61, 10.545], [2.872, 6.86, 5.889], [5.365, 10.351, 8.146], [5.07, 6.435, 9.567], [7.734, 9.245, 7.546], [3.388, 8.854, 11.19], [6.051, 6.814, 5.684], [1.292, 2.707, 10.74], [7.751, 3.126, 6.047], [7.615, 9.349, 11.22], [8.928, 8.182, 14.97], [4.921, 8.601, 13.513], [0.648, 5.428, 14.027], [1.903, 3.441, 7.133], [9.479, 6.76, 12.115], [0.908, 4.65, 6.61], [1.977, 5.046, 11.839], [3.88, 7.913, 12.483], [0.64, 10.018, 6.628], [0.274, 8.526, 6.136], [4.538, 0.976, 7.296], [0.67, 1.397, 10.082], [1.712, 7.989, 5.499], [9.12, 8.983, 10.819], [3.733, 7.671, 15.758], [2.068, 5.796, 21.01], [10.024, 2.281, 18.697], [10.042, 2.301, 20.804], [0.769, 2.318, 17.107], [2.069, 9.297, 21.013], [4.782, 2.408, 18.736], [4.573, 5.815, 18.733], [6.015, 4.157, 19.14], [9.949, 5.888, 18.693], [5.741, 0.616, 19.124], [3.535, 9.296, 22.41], [6.199, 0.553, 21.308], [7.315, 2.304, 21.011], [4.787, 5.802, 20.826], [6.199, 7.55, 21.309], [0.74, 4.062, 19.167], [4.83, 0.55, 22.783], [3.269, 5.645, 17.048], [7.645, 4.053, 22.827], [9.308, 9.63, 18.823], [8.548, 1.059, 18.112], [8.776, 3.938, 18.467], [7.312, 9.302, 21.014], [3.447, 4.01, 18.938], [3.535, 2.295, 22.41], [8.792, 2.301, 22.391], [10.084, 7.551, 22.758], [7.644, 0.554, 22.826], [10.04, 5.8, 20.803], [3.534, 5.796, 22.408], [4.787, 9.301, 20.827], [8.797, 7.577, 19.039], [2.128, 0.904, 16.467], [2.387, 7.545, 22.827], [8.249, 4.16, 15.333], [2.387, 4.046, 22.826], [4.83, 7.547, 22.784], [0.955, 0.546, 21.291], [5.896, 5.675, 17.012], [4.86, 6.042, 15.23], [0.955, 4.046, 21.289], [0.39, 0.499, 19.222], [2.386, 0.545, 22.831], [7.332, 4.152, 17.141], [8.792, 5.8, 22.391], [2.042, 4.039, 17.485], [3.251, 1.174, 18.281], [10.085, 4.048, 22.759], [8.564, 6.043, 17.056], [10.082, 0.55, 22.759], [4.83, 4.049, 22.785], [6.089, 7.219, 19.182], [4.788, 2.303, 20.828], [2.368, 9.524, 17.253], [2.644, 1.08, 14.484], [2.145, 7.503, 17.229], [3.658, 7.675, 18.634], [2.07, 2.294, 21.013], [7.24, 7.457, 17.635], [0.954, 7.547, 21.289], [8.791, 9.3, 22.391], [6.775, 0.526, 16.932], [7.314, 5.801, 21.012], [0.96, 7.241, 19.003], [6.157, 2.468, 17.15], [7.645, 7.55, 22.825], [6.199, 4.052, 21.309], [10.04, 9.3, 20.804], [0.641, 5.518, 16.985], [7.476, 9.386, 17.848], [5.463, 3.875, 14.693], [4.047, 9.758, 18.618], [3.132, 2.852, 16.268], [7.864, 2.2, 12.765], [6.196, 7.996, 15.854], [4.803, 8.773, 15.871], [7.271, 0.542, 15.04], [6.581, 6.191, 14.036], [6.986, 8.23, 14.058], [0.821, 7.684, 15.564], [1.057, 0.393, 13.346], [3.251, 5.077, 14.246], [3.675, 2.981, 14.265], [7.119, 4.182, 13.761], [7.58, 0.796, 13.564], [10.434, 1.943, 12.981], [9.956, 6.083, 15.37], [4.959, 10.053, 16.74], [0.435, 10.393, 15.213], [10.084, 9.12, 17.174]]}, "structure_after_r2SCAN": {"cell_angstrom": [10.5, 10.5, 28.0], "elements": "O Si Si Si O O O Si O O O O O O O Si O O Si Si O O Si O O Si O O Si O Si O Si O Si O O O Si O O O O O Si Si O O O Si O O O O Si O O Si O O O O O Si O Si O Si Si Si O O O O Hf O O O Hf Hf O Hf O Hf Hf O O Hf O O O O Hf O O O O Hf Hf O O O Hf O O Hf O O O O Hf O Hf Hf O O Hf Hf Hf O O O O O O O O O Hf O O Hf Hf Hf Hf O O O O Hf O O O O Sc O O O Be O O Sc O Sc O Sc Sc Be O Sc O O O", "tags": "0001010110010101001110110111000101111000000100001001010101111010110001011212121111122222121211121222222211212221121212112122121111212212112221111111111111111111111", "positions_angstrom": [[7.743, 0.365, 5.502], [9.655, 6.299, 8.121], [7.18, 1.645, 6.378], [8.703, 5.625, 11.055], [1.966, 5.513, 5.704], [2.996, 4.033, 9.658], [10.245, 7.582, 7.336], [1.937, 9.151, 10.243], [1.243, 0.065, 10.816], [6.762, 8.245, 5.308], [7.498, 1.3, 7.956], [0.85, 7.969, 10.49], [8.402, 5.485, 7.471], [7.427, 9.955, 12.674], [0.429, 5.288, 8.043], [10.033, 8.876, 15.327], [3.124, 0.401, 6.729], [3.268, 7.054, 7.467], [10.149, 8.139, 11.607], [2.469, 3.643, 11.135], [7.026, 5.544, 11.16], [9.973, 4.476, 5.751], [5.792, 6.634, 10.963], [4.544, 6.609, 11.987], [5.882, 6.712, 7.295], [1.843, 5.643, 13.218], [6.559, 8.037, 11.279], [7.013, 10.332, 10.076], [1.796, 0.036, 7.599], [5.55, 1.588, 6.178], [4.544, 6.226, 8.053], [2.292, 7.213, 13.019], [3.195, 3.532, 8.145], [9.15, 6.294, 9.652], [9.14, 2.464, 11.838], [0.126, 9.035, 12.82], [9.082, 4.105, 11.482], [1.057, 1.199, 8.493], [6.973, 10.341, 8.504], [4.412, 6.795, 5.169], [4.245, 4.676, 7.671], [9.366, 8.758, 5.317], [4.045, 2.17, 8.254], [3.446, 2.958, 12.198], [7.913, 9.271, 5.897], [8.308, 4.665, 6.073], [7.144, 5.593, 5.27], [2.264, 9.379, 8.644], [9.502, 1.634, 10.416], [2.872, 6.86, 5.889], [5.365, 10.351, 8.146], [5.01, 6.489, 9.571], [7.734, 9.245, 7.546], [3.237, 8.859, 11.174], [6.051, 6.814, 5.684], [1.261, 2.648, 10.727], [7.751, 3.126, 6.047], [7.534, 9.347, 11.204], [8.684, 8.155, 14.686], [4.593, 8.68, 13.542], [0.439, 5.285, 13.873], [1.903, 3.441, 7.133], [9.376, 6.726, 12.069], [0.908, 4.65, 6.61], [1.851, 5.01, 11.726], [3.645, 7.918, 12.469], [0.64, 10.018, 6.628], [0.274, 8.526, 6.136], [4.538, 0.976, 7.296], [0.588, 1.391, 10.048], [1.712, 7.989, 5.499], [9.002, 8.925, 10.748], [3.462, 7.584, 15.562], [1.694, 5.726, 20.723], [9.685, 2.2, 18.41], [9.667, 2.231, 20.517], [0.51, 2.252, 16.857], [1.695, 9.226, 20.726], [4.389, 2.351, 18.426], [4.225, 5.738, 18.488], [5.642, 4.086, 18.856], [9.591, 5.817, 18.418], [5.398, 0.56, 18.809], [3.16, 9.225, 22.124], [5.825, 0.482, 21.022], [6.94, 2.233, 20.724], [4.412, 5.731, 20.54], [5.825, 7.48, 21.022], [0.368, 3.996, 18.89], [4.455, 0.479, 22.496], [2.938, 5.559, 16.827], [7.271, 3.982, 22.54], [8.966, 9.558, 18.544], [8.212, 0.986, 17.853], [8.428, 3.852, 18.131], [6.937, 9.232, 20.727], [3.066, 3.948, 18.757], [3.16, 2.225, 22.124], [8.417, 2.23, 22.104], [9.709, 7.48, 22.471], [7.269, 0.483, 22.539], [9.666, 5.729, 20.517], [3.159, 5.725, 22.122], [4.412, 9.231, 20.541], [8.431, 7.499, 18.796], [1.884, 0.81, 16.332], [2.012, 7.475, 22.54], [8.062, 4.129, 15.056], [2.012, 3.975, 22.54], [4.456, 7.477, 22.497], [0.58, 0.475, 21.005], [5.598, 5.634, 16.789], [4.648, 6.04, 15.032], [0.58, 3.975, 21.002], [0.047, 0.425, 18.924], [2.012, 0.475, 22.545], [6.997, 4.08, 16.812], [8.417, 5.729, 22.104], [1.715, 3.972, 17.278], [2.878, 1.009, 18.174], [9.711, 3.977, 22.473], [8.238, 6.003, 16.768], [9.708, 0.48, 22.472], [4.456, 3.979, 22.498], [5.707, 7.194, 18.913], [4.413, 2.232, 20.541], [2.056, 9.416, 17.023], [2.417, 1.096, 14.345], [1.824, 7.409, 16.997], [3.28, 7.579, 18.431], [1.695, 2.224, 20.726], [6.906, 7.395, 17.406], [0.58, 7.476, 21.002], [8.416, 9.23, 22.104], [6.414, 0.474, 16.715], [6.939, 5.731, 20.725], [0.587, 7.17, 18.731], [5.835, 2.416, 16.899], [7.27, 7.48, 22.539], [5.825, 3.981, 21.023], [9.665, 9.23, 20.517], [0.313, 5.443, 16.733], [7.142, 9.32, 17.578], [5.313, 3.877, 14.592], [3.753, 9.632, 18.356], [3.026, 2.737, 16.26], [7.671, 2.206, 12.56], [5.906, 7.946, 15.609], [4.47, 8.777, 15.373], [7.006, 0.651, 14.862], [6.402, 6.17, 13.83], [6.812, 8.191, 13.898], [0.547, 7.605, 15.302], [0.87, 0.391, 13.241], [3.04, 4.981, 14.131], [3.541, 2.916, 14.22], [6.903, 4.167, 13.529], [7.4, 0.849, 13.425], [10.234, 1.94, 12.878], [9.66, 5.989, 15.137], [4.598, 10.026, 16.377], [0.205, 10.349, 15.058], [9.754, 8.994, 16.914]]}, "run_times": ["melt and quench of 2 cells with the learned potential PET-MAD, 64 runs (163 atoms): 2,626 to 5,977 s each on 4 vCPUs (AMD EPYC, Intel Xeon).", "r²SCAN relaxation, 128 runs (163 atoms): 97 to 1,027 s each on 16 vCPUs (AMD EPYC, Intel Xeon).", "HSE06 single point, 4 runs (163 atoms): 608 to 987 s each on 16 vCPUs (AMD EPYC, Intel Xeon)."]}